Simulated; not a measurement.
{"formula": "MgNi6As3P", "space_group": "P-6m2", "property": "relaxed structure and formation energy", "method": {"name": "r²SCAN", "program": "dft", "known_error": "On compounds other than oxides and halides in our tests, it missed measured formation enthalpies by 0.06 eV per atom and volumes by 1.6% on average. Its competing phases and elements may have used any of our builds. Put on one zero, their energies agreed within 0.13 meV per atom in nine of ten, but about one magnetic run in fifty ended in another state."}, "notes": ["A learned potential took the relaxation's first steps, and DFT finished it. No distortion of lower symmetry was looked for, except any that an order of spins or orbitals brings, so the crystal may be unstable against one.", "The hull is built from a list of measured and predicted phases of these elements, in the same method. Most of those were relaxed by a learned potential and then loosely by DFT, which in a few left the potential's cell as it was.", "In our tests the cohesive energies of 22 transition metals missed by 0.4 eV per atom on average, and a compound carries its elements' errors in proportion.", "The states at the Fermi level are averaged over about 0.1 eV.", "A label such as Ni1 counts that element's sites, in the structure's order.", "Our list of phases has no other structure of this formula, so none was compared."], "values": {"formation_energy_eV_per_atom": -0.374, "energy_above_hull_meV_per_atom": 58, "cohesive_energy_eV_per_atom": 4.16, "band_gap_eV": 0.0, "states_at_fermi_level_per_eV_per_atom": 0.52, "unenhanced_sommerfeld_coefficient_mJ_per_K2_per_mol_of_atoms": 1.22, "density_g_per_cm3": 7.41, "volume_Å3_per_atom": 12.88, "magnetic_order": "none", "dimensions_of_bonding": 3, "is_polar": false, "nearest_neighbours_Å": {"Ni–As": 2.3, "Ni–P": 2.32, "Mg–As": 2.78}, "neighbours": {"Mg": "6 As at 2.78 Å [MgAs₆ trigonal prism]", "Ni1": "1 P at 2.34 Å, 4 As at 2.45 Å and 6 Ni (4 at 2.71 and 2 at 2.75 Å)", "Ni2": "2 As at 2.30 Å, 2 P at 2.32 Å and 6 Ni (2 at 2.61 and 4 at 2.71 Å) [NiAs₂P₂ tetrahedron, angles 99 to 113°]", "As": "6 Ni (2 at 2.30 and 4 at 2.45 Å) and 2 Mg at 2.78 Å", "P": "9 Ni (6 at 2.32 and 3 at 2.34 Å)"}, "shortest_distances_of_other_pairs_Å": {"Mg–Ni": 3.0, "Mg–Mg": 3.52}, "lowest_mixture_of_other_formulas": [{"formula": "Ni11As8", "space_group": "P4_12_12", "share_of_atoms": 0.524, "formation_energy_eV_per_atom": -0.309, "structure_is_from": "the Materials Project"}, {"formula": "Ni12P5", "space_group": "I4/m", "share_of_atoms": 0.222, "formation_energy_eV_per_atom": -0.485, "structure_is_from": "the Materials Project"}, {"formula": "Mg3As2", "space_group": "Ia-3", "share_of_atoms": 0.13, "formation_energy_eV_per_atom": -0.794, "structure_is_from": "the Materials Project"}, {"formula": "Mg3Ni20P6", "space_group": "Fm-3m", "share_of_atoms": 0.124, "formation_energy_eV_per_atom": -0.476, "structure_is_from": "the Materials Project"}], "energy_above_that_mixture_meV_per_atom": 58}, "structure": {"cell": {"a": 6.814, "c": 3.523}, "sites": [["Mg", "1a", 0, 0, 0], ["Ni", "3j", 0.532, 0.468, 0], ["Ni", "3k", 0.2058, 0.7942, 0.5], ["As", "3k", 0.8181, 0.1819, 0.5], ["P", "1c", "1/3", "2/3", 0]], "relaxed_in": "r²SCAN", "before_relaxation": {"source": "a calculated one from the Open Quantum Materials Database", "space_group": "P-6m2", "cell": {"a": 6.847, "c": 3.531}, "sites": [["Mg", "1a", 0, 0, 0], ["Ni", "3j", 0.5309, 0.4691, 0], ["Ni", "3k", 0.2053, 0.7947, 0.5], ["As", "3k", 0.8174, 0.1826, 0.5], ["P", "1c", "1/3", "2/3", 0]]}}, "notes_on_the_results": {"notes": ["Through its 6 As, Mg shares faces with 2 Mg, edges with 12 Ni, and corners with 12 Ni. Through its 4 As and 1 P, Ni1 shares edges with 2 Mg and 8 Ni, and corners with 4 Mg and 12 Ni (Ni–P/As–Ni 120 to 133°). Through its 2 As and 2 P, Ni2 shares edges with 2 Mg and 6 Ni, and corners with 14 Ni (Ni–P/As–Ni 99 to 142°).", "The formation energy is relative to hcp Mg, ferromagnetic fcc Ni, black As (not its usual form) and black P (measured enthalpies usually start from red P or else from white P, which lies higher).", "No lower state came from starting with parallel or opposed spins."]}, "run_times": {"relaxation_and_ground_state": ["The learned potential PET-OMat, first guess at the structure, which DFT may not use (11 atoms): 10 s on 4 vCPUs (AMD EPYC).", "r²SCAN single point, 10 runs (11 atoms): from 12 s (250 k-points, light settings) to 31 s (250 k-points, spin-polarised, light settings) on 4 vCPUs, summing to 3.6 min.", "r²SCAN single point, 3 runs (spin-polarised, light settings): from 12 s (22 atoms, 5×5×5 k-mesh) to 27 s (22 atoms, 180 k-points) on 16 vCPUs (AMD EPYC), summing to 55 s.", "r²SCAN relaxation (11 atoms, 396 k-points, 5 steps): 11 s on 16 vCPUs (AMD EPYC).", "r²SCAN single point with band energies (11 atoms, 396 k-points, bands at 158 k-points): 16 s on 16 vCPUs (AMD EPYC).", "Together these used 37 vCPU-minutes."]}}